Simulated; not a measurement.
{"film": "amorphous In–Zn oxide (In:Zn = 5:1)", "defect": "one H in an oxygen vacancy", "method": "Plane-wave PAW DFT in VASP 6.6.1, with the potentials In_d, Ga_d_GW, Zn, O and H, at 450 eV, in a periodic amorphous cell of about 72 metal atoms, made self-consistent at the one k-point (¼, ¼, ¼). Each run begins with a rough one in PBEsol, which in a charged cell gives a BRMIX warning, as it starts from neutral atoms. Every run is a single point at a structure that r²SCAN relaxed in our DFT code, in a cell that a learned potential had quenched. A defect's structure is a minimum from a search about one site. It needn't be the lowest there, nor its charge the stable one. The cell has one defect for about 100 O, and a uniform background cancels any charge. Its O are matched to the perfect film's by the least movement, which also names any vacant site, and a distance from the defect is from the nearest of that site and its H. r²SCAN and LAK are meta-GGAs, and HSE06 is a screened hybrid. A hyperfine coupling, as ESR or ENDOR sees it, is between the cell's one unpaired electron and a nucleus, with the atoms at rest, scalar relativity and no spin–orbit coupling. It has an isotropic (Fermi contact) part and a dipolar one, and its principal values include both. The core's polarisation is included for O, and left out for the metals. The nuclear g-factors are 5.586 for ¹H, −0.758 for ¹⁷O, 1.231 for ¹¹⁵In, 1.344 for ⁶⁹Ga and 0.350 for ⁶⁷Zn, from PySCF's table. An atom's spin is that within its own sphere, so the atoms' spins add up to less than one, and H's small sphere holds only about 37% of a neutral H atom's. The spread is the share of the atoms over which the spin lies, by the participation ratio of their spins' sizes. The pattern's standard deviation is that in field of all the ESR lines together, resolved splittings included, from the couplings of all the cell's In, Ga and H, taken as those isotopes, over all directions, at a g of 2 and in a much greater field. It isn't one line's width, and where one nucleus gives most of it, ESR may see separate lines. In, Ga and Zn count as bonded to O within 2.65, 2.35 and 2.5 Å, and to H within 2.45, 2.2 and 2.25, and H to O within 1.3.", "film's_making": "The film is modelled by 7 cubic, periodic and stoichiometric cells of 174 atoms, with no surface and no hydrogen of their own. A learned potential cooled each from a melt, at 30 K/ps from 1,900 to 700 K, at no pressure. Most compositions were cooled more slowly, but those like this one then tend to crystallise. 1 more of this film's cells was dropped for beginning to crystallise. r²SCAN relaxed the cells to zero pressure, though a cube keeps a shear stress of about 1 GPa, and aged them: it put a vacancy (neutral, and +2) or a proton at each O, or a hydride beside each metal atom, relaxed, undid that and relaxed again, and kept any form that was over 0.04 eV lower with no O–O or metal–metal bond. A wider search can still find lower ones. A sputtered or ALD film isn't made so, and its structure may differ.", "known_errors": "Such a form is almost never the stable one, and many sites have none. Of about 2,100, 99% lay over the mean of the two neighbouring charges in HSE06, and a neutral H atom by 1.7 to 3.2 eV. In eight small radicals in r²SCAN, each element's largest principal values were on average within 3% of those of PySCF with all electrons. In another, whose spin lies in a p orbital of O, r²SCAN's isotropic part there was 50% too large, and HSE06's 4%. At a Zn with spin in its d shell, the core's term that is left out can exceed the isotropic coupling. In six defects' cells in r²SCAN, four k-points moved the largest isotropic coupling by at most 3%, though in three the gap closed, so a larger cell, which wasn't tried, might not hold the electron so. LAK's and HSE06's values are at r²SCAN's structure, and would differ at their own. No second code has repeated a film.", "lab_check": "Against the largest principal values at ten nuclei, of interstitial Zn in ZnSe, H in CaF₂, muonium in MgO and the radicals ZnH, GaO and InO, HSE06's median miss was 5%, with eight within 30%, which passes our bars of 15% and three quarters. r²SCAN's was 5%, and LAK's 6%. But the only Ga and In among them, in GaO and InO, were 46 and 68% too small in HSE06, 30 and 44% in r²SCAN, and 10 and 12% in LAK. We found no measured coupling of a vacancy, or in a film.", "series": "Hyperfine couplings: single H atoms in oxygen vacancies in amorphous In–Zn oxide (In:Zn = 5:1)", "cell": {"name": "cell 5, site 113", "atoms_with_no_defect": "In60 Zn12 O102", "side_Å": 13.24, "film's_density_g/cm³": 6.63}, "charge": "0", "hydrogen_is": "H on metal", "metals_about_the_vacant_site_in_the_perfect_film": "In3", "atoms_within_4_Å_of_the_defect_or_described_below,_by_their_numbers_in_this_cell,_xyz_in_Å": "the vacant site: -2.30 -0.68 0.93; H 173: 0.00 0.00 0.00; Zn 62: 0.92 -1.23 0.91; In 50: -2.34 -0.15 2.85; In 13: -0.68 0.12 -1.91; In 37: -2.53 -2.45 -0.14; In 1: -4.24 0.31 0.30; O 116: -3.09 1.51 1.61; O 124: 1.28 -0.52 -2.29; O 168: -0.43 -2.66 0.19; O 76: -3.07 -3.19 1.73; O 85: -2.30 1.20 -1.09; O 103: 2.46 0.10 1.48; O 156: -4.52 -1.64 -0.66; O 105: 0.03 2.65 1.24; O 74: -2.10 -1.40 -2.05; O 169: 2.47 -1.98 -0.26; O 109: -5.40 -0.87 1.68; In 31: -1.80 2.72 0.19; In 36: 1.30 1.62 2.57; Zn 68: -4.54 -2.42 2.70; O 99: -0.56 0.84 3.40; In 42: 3.46 -0.14 -0.49; O 120: 0.76 -1.97 2.80; O 145: -4.07 0.31 4.06; Zn 65: -0.18 -3.61 1.87; In 8: 1.70 -2.55 -2.15; O 130: -1.68 -1.35 4.57; O 143: 3.15 2.00 -0.44; In 2: 1.54 3.62 0.12; In 44: 6.60 -2.11 -0.05", "about_this_form": ["In r²SCAN this form's highest filled level lies over the conduction edge or within 0.3 eV of it, so in a larger cell the band may take its electrons.", "The perfect film here is a lower form of the cell, to which the search for this defect led."], "electrons": "one more than O²⁻, OH⁻, H⁻ and H₂ need", "spin's_spread": {"r²SCAN": 0.053, "LAK": 0.044, "HSE06": 0.042}, "atom_with_the_most_spin_in_its_sphere": {"r²SCAN": "In 50", "LAK": "In 50", "HSE06": "In 50"}, "nuclei,_which_are_any_H_and_the_atoms_with_the_most_spin_or_contact_density": [{"nucleus": "¹H of atom 173", "neighbours_(and_how_many_O_each_metal_has)": "Zn at 1.79 Å (4 O), In at 2.03 Å (4 O); nearest O at 2.67 and 2.70 Å", "spin_in_s,_p_and_d": {"r²SCAN": "0.010 0.000 0.000", "LAK": "0.009 0.000 0.000", "HSE06": "0.008 0.000 0.000"}, "isotropic_coupling_MHz": {"r²SCAN": 39.8, "LAK": 33.6, "HSE06": 29.7}, "principal_values_MHz": {"r²SCAN": [38.6, 38.9, 41.8], "LAK": [32.3, 32.6, 35.9], "HSE06": [28.3, 28.5, 32.2]}}, {"nucleus": "¹¹⁵In of atom 50", "neighbours": "O at 2.10, 2.16, 2.19 and 2.20 Å; nearest metal In at 3.16 Å", "from_the_defect_Å": 1.99, "in_the_perfect_film": "O at 2.04, 2.08, 2.15, 2.20 and 2.22 Å; nearest metal In at 3.10 Å", "moved_from_there_Å": 0.16, "spin_in_s,_p_and_d": {"r²SCAN": "0.108 0.067 0.003", "LAK": "0.120 0.079 0.000", "HSE06": "0.129 0.069 0.004"}, "isotropic_coupling_MHz": {"r²SCAN": 3359, "LAK": 3558, "HSE06": 3666}, "principal_values_MHz": {"r²SCAN": [3289, 3293, 3496], "LAK": [3475, 3481, 3717], "HSE06": [3589, 3593, 3818]}}, {"nucleus": "¹⁷O of atom 116", "neighbours_(and_how_many_O_each_metal_has)": "Zn at 1.96 Å (4 O), In at 2.11 Å (5 O), In at 2.20 Å (4 O), In at 2.27 Å (6 O)", "from_the_defect_Å": 2.42, "in_the_perfect_film": "Zn at 1.90 Å (4 O), In at 2.18 Å (5 O), In at 2.20 Å (6 O), In at 2.22 Å (5 O)", "moved_from_there_Å": 0.19, "spin_in_s,_p_and_d": {"r²SCAN": "0.010 0.065 0.000", "LAK": "0.010 0.072 0.000", "HSE06": "0.012 0.067 0.000"}, "isotropic_coupling_MHz": {"r²SCAN": -96, "LAK": -98, "HSE06": -106}, "principal_values_MHz": {"r²SCAN": [-83, -83, -122], "LAK": [-85, -85, -125], "HSE06": [-91, -92, -134]}}, {"nucleus": "¹⁷O of atom 76", "neighbours_(and_how_many_O_each_metal_has)": "Zn at 1.92 Å (4 O), In at 2.08 Å (5 O), In at 2.26 Å (6 O)", "from_the_defect_Å": 2.75, "in_the_perfect_film": "Zn at 1.91 Å (4 O), In at 2.11 Å (6 O), In at 2.15 Å (6 O)", "moved_from_there_Å": 0.19, "spin_in_s,_p_and_d": {"r²SCAN": "0.005 0.053 0.000", "LAK": "0.006 0.059 0.000", "HSE06": "0.006 0.050 0.000"}, "isotropic_coupling_MHz": {"r²SCAN": -46.3, "LAK": -50.4, "HSE06": -47.9}, "principal_values_MHz": {"r²SCAN": [-35.6, -36.1, -67.2], "LAK": [-39.5, -39.8, -71.9], "HSE06": [-36.8, -37.8, -69.0]}}, {"nucleus": "¹¹⁵In of atom 1", "neighbours": "O at 2.04, 2.11, 2.15, 2.19 and 2.55 Å; nearest metal In at 3.21 Å", "from_the_defect_Å": 2.26, "in_the_perfect_film": "O at 2.06, 2.10, 2.16, 2.18 and 2.26 Å; nearest metal In at 3.10 Å", "moved_from_there_Å": 0.17, "spin_in_s,_p_and_d": {"r²SCAN": "0.013 0.004 0.004", "LAK": "0.011 0.003 0.004", "HSE06": "0.015 0.005 0.004"}, "isotropic_coupling_MHz": {"r²SCAN": 403, "LAK": 312, "HSE06": 419}, "principal_values_MHz": {"r²SCAN": [392, 394, 422], "LAK": [300, 302, 334], "HSE06": [407, 409, 441]}}, {"nucleus": "¹¹⁵In of atom 37", "neighbours": "O at 2.08, 2.09, 2.14, 2.20 and 2.23 Å; nearest metal Zn at 2.92 Å", "from_the_defect_Å": 2.09, "in_the_perfect_film": "O at 2.06, 2.11, 2.11, 2.24, 2.30 and 2.32 Å; nearest metal Zn at 2.91 Å", "moved_from_there_Å": 0.11, "spin_in_s,_p_and_d": {"r²SCAN": "0.006 0.005 0.004", "LAK": "0.004 0.003 0.005", "HSE06": "0.006 0.005 0.004"}, "isotropic_coupling_MHz": {"r²SCAN": 167, "LAK": 106, "HSE06": 172}, "principal_values_MHz": {"r²SCAN": [157, 158, 185], "LAK": [95, 96, 126], "HSE06": [162, 163, 192]}}, {"nucleus": "¹¹⁵In of atom 44", "neighbours": "O at 2.12, 2.18, 2.19, 2.26, 2.31 and 2.46 Å; nearest metal In at 3.40 Å", "from_the_defect_Å": 4.68, "in_the_perfect_film": "O at 2.12, 2.16, 2.19, 2.20, 2.33 and 2.47 Å; nearest metal In at 3.40 Å", "moved_from_there_Å": 0.05, "spin_in_s,_p_and_d": {"r²SCAN": "0.003 0.001 0.000", "LAK": "0.003 0.001 0.000", "HSE06": "0.003 0.001 0.000"}, "isotropic_coupling_MHz": {"r²SCAN": 101, "LAK": 74, "HSE06": 94}, "principal_values_MHz": {"r²SCAN": [99, 99, 103], "LAK": [73, 73, 76], "HSE06": [93, 93, 97]}}], "ESR_pattern's_standard_deviation_mT": {"whole": {"r²SCAN": 348.4, "LAK": 367.1, "HSE06": 379.6}, "without_the_nucleus_that_adds_most": {"r²SCAN": 49.5, "LAK": 36.8, "HSE06": 49.6}}, "run_times": ["r²SCAN single point with spin, and hyperfine couplings, in VASP (174 atoms): 3,666 s on 16 vCPUs (Intel Xeon).", "LAK single point with spin, and hyperfine couplings, in VASP (174 atoms): 1,986 s on 16 vCPUs (AMD EPYC).", "HSE06 single point with spin, and hyperfine couplings, in VASP (174 atoms): 2,390 s on 32 vCPUs (AMD EPYC)."]}